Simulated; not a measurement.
{"material": "amorphous Si₅₈C₁₉H₁₆O₇ at 2.292 g/cm³", "nominal_atomic_percent": {"C": 19.0, "H": 16.0, "O": 7.0, "Si": 58.0}, "how_its_cells_were_made": "Learned potentials (NEPs) cooled 6 melts of about 113 atoms (starting temperature 2900 to 3400 K) at 6.5 to 28 K/ps, at the stated density. Of several coolings of each, the amorphous one of lowest energy was annealed by the learned potential PET-MAD. The amorphous ones were 5 from the NEP fitted to PBEsol. VASP, in r²SCAN+rVV10 without spin, then relaxed each glass's atoms at 0 K. Springs hindered gas molecules from forming while it was hot, and O from bonding to C or H. The density is an input. So fast a quench leaves far more dangling bonds than a real film has, and the composition may really crystallise or unmix.", "remarks": ["Some of these results are doubtful; see the notes after them."], "cell": "Number 2 of 5. One cell's values scatter about the glass's.", "atoms_in_the_cell": {"C": 21, "H": 18, "O": 8, "Si": 65}, "structure": {"method": "A learned potential's quench, last relaxed in r²SCAN+rVV10 by our DFT code.", "cubic_cell_side_angstrom": 11.723, "positions_angstrom": {"C": [[6.3, 5.34, 8.57], [6.83, 6.58, 11.34], [8.03, 7.7, 2.2], [10.67, 9.42, 9.71], [5.52, 8.72, 1.17], [10.29, 9.54, 1.55], [2.04, 10.54, 10.73], [11.02, 11.6, 0.04], [8.27, 1.43, 0.2], [9.96, 1.72, 9.61], [0.9, 8.23, 11.61], [8.04, 9.5, 11.22], [6.79, 2.7, 9.73], [10.01, 0.83, 2.77], [9.84, 7.23, 11.66], [8.58, 7.31, 8.96], [11.57, 6.3, 9.56], [4.56, 4.6, 11.05], [7.65, 10.72, 2.26], [9.05, 4.65, 10.58], [9.22, 8.88, 4.65]], "H": [[1.48, 8.58, 8.87], [9.51, 5.84, 3.67], [9.47, 3.43, 2.62], [6.67, 4.68, 5.85], [2.82, 5.72, 3.55], [10.07, 4.66, 8.03], [0.35, 6.37, 8.59], [1.05, 10.8, 7.48], [3.32, 7.85, 2.5], [3.11, 6.02, 1.07], [2.11, 3.57, 0.12], [6.83, 9.32, 6.31], [2.37, 3.42, 8.46], [6.43, 7.57, 7.19], [2.04, 3.27, 2.8], [4.19, 3.32, 5.56], [1.63, 1.17, 0.35], [8.59, 1.44, 5.11]], "O": [[0.12, 3.6, 9.45], [7.38, 1.76, 2.97], [0.97, 1.12, 9.6], [11.61, 6.88, 2.11], [5.47, 5.46, 1.88], [7.01, 3.84, 0.53], [10.77, 2.55, 0.58], [0.01, 1.94, 7.29]], "Si": [[5.32, 6.92, 7.97], [9.93, 0.89, 4.7], [4.84, 2.08, 5.0], [7.68, 5.92, 9.82], [2.27, 11.18, 6.68], [5.28, 7.68, 11.35], [2.01, 9.53, 0.64], [11.04, 11.22, 1.89], [6.7, 10.16, 0.7], [3.47, 3.1, 11.44], [3.97, 7.07, 6.0], [5.81, 6.79, 4.53], [0.18, 5.42, 1.26], [1.07, 10.34, 3.07], [0.67, 3.85, 2.93], [10.03, 1.39, 11.36], [6.31, 8.12, 2.75], [8.77, 6.81, 7.13], [3.85, 9.11, 1.87], [4.42, 1.74, 1.45], [1.12, 6.42, 11.01], [3.42, 0.97, 3.53], [8.13, 7.75, 0.34], [2.09, 6.14, 4.8], [7.99, 3.18, 11.08], [3.47, 6.11, 11.34], [5.99, 5.1, 0.38], [10.6, 4.67, 9.42], [4.12, 10.48, 3.72], [6.03, 2.66, 3.09], [0.99, 0.31, 11.03], [7.68, 8.05, 5.47], [0.0, 2.2, 5.66], [3.09, 9.29, 5.57], [6.46, 4.99, 3.16], [7.38, 2.36, 7.95], [5.78, 0.93, 6.83], [5.25, 0.06, 11.62], [9.91, 10.07, 11.4], [8.25, 0.79, 2.0], [1.48, 0.47, 4.67], [7.69, 9.06, 9.36], [7.41, 4.69, 7.15], [7.12, 10.88, 5.83], [11.13, 8.02, 1.0], [8.89, 9.24, 2.73], [9.49, 10.22, 8.3], [0.81, 9.25, 10.02], [7.06, 0.95, 10.48], [6.45, 10.33, 3.67], [9.71, 5.44, 0.45], [0.17, 4.68, 5.07], [3.81, 0.5, 8.11], [8.77, 0.68, 8.78], [8.54, 5.9, 2.52], [5.26, 8.88, 9.38], [10.55, 7.67, 5.47], [5.38, 3.93, 9.46], [10.21, 7.56, 9.87], [9.45, 10.44, 5.84], [11.54, 2.07, 8.92], [10.62, 2.54, 2.23], [3.8, 10.8, 9.99], [1.07, 8.35, 4.56], [3.48, 2.63, 9.05]]}}, "density": {"method": "It's an input.", "g_per_cm3": 2.29}, "pressure": {"method": "The static pressure at that density, in r²SCAN+rVV10 by our DFT code.", "known_error": "It was within 1.5 GPa of VASP's in 19 films. It depends on the quench, and isn't a prediction of a deposited film's stress.", "gpa": -1.1}, "thermal_conductivity": {"method": "Calculated by the harmonic theory of Allen and Feldman, in r²SCAN+rVV10 without spin, by our plane-wave PAW DFT code. That relaxed the cell's atoms again at its volume, to 0.003 eV/Å, and found its force constants by perturbation theory, at 500 eV and the k-point (¼, ¼, ¼). They were interpolated to 4×4×4 wavevectors, with the long-ranged forces of the Born charges. A mode's diffusivity sums its couplings to the others by the heat flux, and we gave that sum's delta function a Gaussian's standard deviation of 1.3 meV, which is four spacings of the lower half of the modes. The modes have Bose–Einstein statistics, and the structure is frozen at every temperature. Anharmonicity, the long free paths of sound waves, any electrons' heat and a film's interfaces are left out.", "known_error": "It failed its check, and can read far too low. For 17 films of silicon nitride, silicon and carbon at room temperature, it gave a median 0.7 of the measured value, and 0.4 to 1.0 for eight in ten. It told them apart no better than one constant does. Hydrogenated silicon came out at a third of the measured value, and a bulk diamond-like carbon at under a tenth. Three carbon films read 0.8 to 1.5 at room temperature, and 0.4 to 0.9 at 100 K.", "cautions": ["Some of these results are doubtful; see the notes after them."], "at_300_k_w_per_m_k": 0.657, "along_x_y_and_z_at_300_k_w_per_m_k": [0.628, 0.775, 0.568], "by_temperature_w_per_m_k": {"100 K": 0.337, "150 K": 0.474, "200 K": 0.562, "250 K": 0.619, "300 K": 0.657, "400 K": 0.703, "500 K": 0.729, "600 K": 0.744}, "notes_on_the_results": {"cautions": ["In this cell, halving or doubling the Gaussian changes the value at 100 K by 11%."]}}, "dielectric_response": {"method": "Perturbation theory in r²SCAN+rVV10 by our DFT code, on a shifted 2×2×2 mesh, with the ions' part from the harmonic modes at Γ. One soft mode can dominate that part in a cell.", "known_error": "These weren't checked against measurements, and defect levels in a quenched cell's gap can inflate them. In 16 cells the electronic constant was a median 7% above that of a method in VASP, and the static one 11%.", "electronic_dielectric_constant": 10.1, "static_dielectric_constant": 14.8, "mean_born_charges_e": {"C": -2.81, "H": -0.6, "O": -2.47, "Si": 1.38}}, "notes_on_the_results": {"remarks": ["1 of the 6 melts ended with crystallites or stacked layers, and is left out."]}, "run_times": ["r²SCAN+rVV10 relaxation, perturbation theory with a field and Allen–Feldman sums in our DFT code (112 atoms): 598 s on 16 vCPUs (AMD EPYC)."]}